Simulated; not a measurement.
{"material": "amorphous In₀.₆Y₀.₄O₀.₉₁N₀.₃₉ on GaAs", "family": "amorphous insulators on silicon, germanium and other cubic channels", "design": {"channel": "GaAs", "host": "In", "guest": "Y", "share": 0.4, "nitrogen": 0.3}, "what": "one periodic stack of amorphous In₀.₆Y₀.₄O₀.₉₁N₀.₃₉ and GaAs(001), with two interfaces", "formula": "Ga48In37Y25As40N28O63", "method": "A stack is periodic, with two abrupt interfaces on GaAs(001), and has no native oxide, interlayer, hydrogen or fixed charge. Both of the channel's faces end in Ga. The insulator has just enough extra anions to take the electrons of the faces' cut bonds. The insulator was melted and quenched between the faces by the learned potential PET-MAD, with every mass set to 25 u, under restraints that keep the channel whole, its back bonds free of anions, the anions apart and the film unpolarised. Then r²SCAN relaxed it for up to about eight steps at one k-point, with the channel's inner planes held, and lined up the two sides by the potentials at their atoms. The insulator's edges are medians over 6 cells of the glass alone, which PET-MAD quenched and r²SCAN relaxed. They are from PBE0 with 1/ε∞ of exact exchange, in one snapshot of PET-MAD's zero-point and 300 K vibrations. The channel's edges are HSE06's at r²SCAN's lattice, with the valence edge raised as spin–orbit coupling raises r²SCAN's. The code is our DFT code, but for the channel's lattice and spin–orbit shift and the glass's ε∞, which are VASP's.", "check_against_measurements": {"summary": "This method failed its check, against internal photoemission from one group on 12 channels and photoemission from seven groups on silicon. Between channels, a change in the insulator's conduction edge over the channel's valence edge was 0.68 eV off (root mean square), where 0.5 was allowed and predicting no change gives 0.70. A change of insulator was 0.69 eV off for electrons, against 0.64, and 0.87 for holes, against 0.92. Without silica, both were about twice as far off as predicting no change. Against internal photoemission, the conduction edges of insulators other than silica lay 0.5 eV too low on silicon, on average, and 0.5 eV too high on germanium. Barriers for holes were 0.7 eV too high on average, and Al₂O₃'s and HfO₂'s on silicon 0.9 to 2.3 eV too high. Nine of the alloy channels weren't compared, SiGe among them. The channel's gap, which the barrier for electrons subtracts, is unchecked, as are the density, the permittivity and the bonds.", "properties": {}}, "caveats": ["The potential feels no long-range field, and it sets where the ions near the interface end up, and so the interface's dipole. Melting eight pairs again in r²SCAN moved their mean barriers by up to 0.7 eV, and the standard errors leave that out.", "A stack has a gap if r²SCAN gives it over 0.3 eV at its one k-point. The others are averaged in, and the mean is unsound if they are the majority.", "By our own rule, a cell is partly crystallised if its cations' strongest Bragg peak is over half a perfect crystal's. Glassy ones have 0.15 to 0.4 of it, and some lie between.", "The hybrid's gaps of these glasses can miss those of real films by about 2 eV either way. Silica's is 9.9 eV against a measured 8.9 (Afanas'ev and Stesmans, 2000)."], "this_stack": {"electron_barrier_ev": -0.61, "hole_barrier_ev": 1.615, "r2scan_gap_at_one_k_point_ev": 0.799}, "mean_of_all_stacks": {"electron_barrier_ev": -0.629, "hole_barrier_ev": 1.632, "percent_with_a_gap": 80.0}, "partly_crystallised": false, "strongest_bragg_peak_of_the_cations": 0.174, "mean_atom_of_the_channel_faces": {"bonds_to_insulator_anions": 1.938, "bonds_to_insulator_cations": 0.062, "bonds_along_the_face": 0.0, "share_with_under_four_bonds": 0.062}, "largest_force_left_ev_angstrom": 0.045, "quench_ps": 13.8, "structure_from_learned_potential": {"lattice_angstrom": [[11.336, 0.0, 0.0], [0.0, 11.336, 0.0], [0.0, 0.0, 34.343]], "sites_fractional": [["Ga", 0.03, 0.0485, 0.4156], ["Ga", 0.2534, 0.229, 0.4131], ["Ga", 0.0351, 0.5381, 0.42], ["Ga", 0.2335, 0.7606, 0.4141], ["Ga", 0.4655, 0.9539, 0.4168], ["Ga", 0.7333, 0.2405, 0.4067], ["Ga", 0.5062, 0.5484, 0.4153], ["Ga", 0.7416, 0.7379, 0.4127], ["As", 0.1372, 0.3842, 0.3769], ["As", 0.3796, 0.1101, 0.372], ["As", 0.1169, 0.8899, 0.3723], ["As", 0.367, 0.6382, 0.3715], ["As", 0.6133, 0.3863, 0.3739], ["As", 0.8787, 0.1308, 0.3711], ["As", 0.6232, 0.8731, 0.3731], ["As", 0.8813, 0.6214, 0.3742], ["Ga", 0.008, 0.2616, 0.3318], ["Ga", 0.2498, 0.9994, 0.3296], ["Ga", 0.9981, 0.7525, 0.3317], ["Ga", 0.2525, 0.5001, 0.3311], ["Ga", 0.4982, 0.2479, 0.3313], ["Ga", 0.7493, 0.999, 0.3306], ["Ga", 0.5006, 0.7524, 0.3298], ["Ga", 0.752, 0.5009, 0.3315], ["As", 0.125, 0.125, 0.2888], ["As", 0.375, 0.375, 0.2888], ["As", 0.125, 0.625, 0.2888], ["As", 0.375, 0.875, 0.2888], ["As", 0.625, 0.125, 0.2888], ["As", 0.875, 0.375, 0.2888], ["As", 0.625, 0.625, 0.2888], ["As", 0.875, 0.875, 0.2888], ["Ga", 0.0, 0.0, 0.2476], ["Ga", 0.25, 0.25, 0.2476], ["Ga", 0.0, 0.5, 0.2476], ["Ga", 0.25, 0.75, 0.2476], ["Ga", 0.5, 0.0, 0.2476], ["Ga", 0.75, 0.25, 0.2476], ["Ga", 0.5, 0.5, 0.2476], ["Ga", 0.75, 0.75, 0.2476], ["As", 0.125, 0.375, 0.2063], ["As", 0.375, 0.125, 0.2063], ["As", 0.125, 0.875, 0.2063], ["As", 0.375, 0.625, 0.2063], ["As", 0.625, 0.375, 0.2063], ["As", 0.875, 0.125, 0.2063], ["As", 0.625, 0.875, 0.2063], ["As", 0.875, 0.625, 0.2063], ["Ga", 0.0, 0.25, 0.165], ["Ga", 0.25, 0.0, 0.165], ["Ga", 0.0, 0.75, 0.165], ["Ga", 0.25, 0.5, 0.165], ["Ga", 0.5, 0.25, 0.165], ["Ga", 0.75, 0.0, 0.165], ["Ga", 0.5, 0.75, 0.165], ["Ga", 0.75, 0.5, 0.165], ["As", 0.125, 0.125, 0.1238], ["As", 0.375, 0.375, 0.1238], ["As", 0.125, 0.625, 0.1238], ["As", 0.375, 0.875, 0.1238], ["As", 0.625, 0.125, 0.1238], ["As", 0.875, 0.375, 0.1238], ["As", 0.625, 0.625, 0.1238], ["As", 0.875, 0.875, 0.1238], ["Ga", 0.0059, 0.9962, 0.081], ["Ga", 0.2542, 0.2503, 0.0807], ["Ga", 0.0038, 0.4989, 0.0799], ["Ga", 0.2483, 0.7525, 0.0773], ["Ga", 0.4977, 0.0017, 0.0828], ["Ga", 0.7516, 0.2489, 0.0843], ["Ga", 0.4969, 0.5032, 0.0791], ["Ga", 0.7497, 0.7463, 0.0827], ["As", 0.1269, 0.3641, 0.0372], ["As", 0.3899, 0.1327, 0.0376], ["As", 0.1259, 0.886, 0.0323], ["As", 0.3774, 0.6329, 0.0322], ["As", 0.6314, 0.3676, 0.041], ["As", 0.8732, 0.1218, 0.0438], ["As", 0.6128, 0.8666, 0.0441], ["As", 0.8768, 0.6318, 0.0393], ["Ga", 0.9685, 0.254, 0.9979], ["Ga", 0.266, 0.0245, 0.9921], ["Ga", 0.9624, 0.785, 0.9934], ["Ga", 0.2576, 0.4861, 0.9959], ["Ga", 0.5646, 0.2067, 0.9966], ["Ga", 0.7515, 0.9813, 0.0079], ["Ga", 0.4788, 0.802, 0.9897], ["Ga", 0.767, 0.4822, 0.0007], ["O", 0.1523, 0.1412, 0.6622], ["O", 0.7268, 0.004, 0.5347], ["In", 0.3049, 0.2194, 0.5079], ["O", 0.2901, 0.5258, 0.8316], ["In", 0.661, 0.4176, 0.7562], ["O", 0.384, 0.7089, 0.7357], ["Y", 0.8942, 0.4729, 0.8472], ["In", 0.2318, 0.4098, 0.5776], ["O", 0.2882, 0.2477, 0.7963], ["N", 0.7783, 0.0709, 0.7901], ["N", 0.7762, 0.6266, 0.8689], ["In", 0.2662, 0.9461, 0.9129], ["N", 0.4956, 0.4339, 0.784], ["O", 0.0984, 0.3071, 0.6012], ["N", 0.0215, 0.1528, 0.8453], ["O", 0.6792, 0.5561, 0.5946], ["O", 0.9706, 0.2158, 0.5151], ["In", 0.4022, 0.6076, 0.7859], ["Y", 0.1345, 0.7602, 0.5676], ["O", 0.6585, 0.0827, 0.6585], ["In", 0.0894, 0.2185, 0.9033], ["O", 0.7693, 0.3288, 0.8583], ["Y", 0.3129, 0.6018, 0.5066], ["O", 0.2285, 0.3389, 0.8926], ["O", 0.9615, 0.1726, 0.9477], ["In", 0.0623, 0.7567, 0.8893], ["N", 0.3621, 0.9206, 0.6927], ["O", 0.8086, 0.82, 0.4536], ["O", 0.645, 0.5751, 0.7214], ["In", 0.2039, 0.1258, 0.7217], ["Y", 0.7852, 0.2977, 0.9235], ["O", 0.2685, 0.7519, 0.8011], ["In", 0.8376, 0.5812, 0.5633], ["N", 0.2462, 0.0559, 0.5274], ["Y", 0.5749, 0.7549, 0.5798], ["O", 0.0276, 0.4339, 0.7994], ["N", 0.9147, 0.4263, 0.5463], ["N", 0.7076, 0.2105, 0.4579], ["O", 0.9701, 0.9896, 0.4625], ["N", 0.4561, 0.9578, 0.7932], ["O", 0.9611, 0.6907, 0.9431], ["In", 0.7455, 0.9109, 0.6713], ["Y", 0.533, 0.3208, 0.4756], ["Y", 0.3509, 0.3639, 0.7455], ["In", 0.9925, 0.799, 0.4666], ["O", 0.708, 0.8942, 0.6102], ["O", 0.4496, 0.5043, 0.4632], ["In", 0.8708, 0.1435, 0.7426], ["In", 0.636, 0.957, 0.777], ["O", 0.6119, 0.9093, 0.714], ["In", 0.3573, 0.5748, 0.6358], ["O", 0.5842, 0.8, 0.9482], ["O", 0.5678, 0.2713, 0.9457], ["Y", 0.9169, 0.2426, 0.5787], ["In", 0.4109, 0.3791, 0.8383], ["O", 0.188, 0.9136, 0.606], ["N", 0.659, 0.4377, 0.5117], ["O", 0.3659, 0.2507, 0.4512], ["In", 0.4165, 0.3086, 0.6541], ["In", 0.0626, 0.0499, 0.5145], ["N", 0.8853, 0.3844, 0.9785], ["Y", 0.8214, 0.3512, 0.4904], ["Y", 0.0121, 0.0298, 0.6423], ["O", 0.4678, 0.9389, 0.5687], ["Y", 0.6193, 0.0671, 0.5883], ["O", 0.451, 0.1373, 0.6228], ["O", 0.0068, 0.8551, 0.5253], ["N", 0.1524, 0.9794, 0.7589], ["In", 0.532, 0.4652, 0.9476], ["Y", 0.1238, 0.6202, 0.8035], ["N", 0.4647, 0.486, 0.8895], ["O", 0.2419, 0.7786, 0.5154], ["N", 0.0175, 0.4753, 0.6855], ["O", 0.959, 0.0412, 0.581], ["O", 0.2501, 0.9855, 0.8488], ["In", 0.905, 0.9975, 0.9277], ["N", 0.2402, 0.1088, 0.943], ["Y", 0.8484, 0.8782, 0.5627], ["Y", 0.2551, 0.5375, 0.8947], ["O", 0.5378, 0.9764, 0.4647], ["N", 0.1956, 0.6599, 0.6499], ["Y", 0.6561, 0.5649, 0.6585], ["In", 0.6118, 0.6122, 0.4981], ["In", 0.7361, 0.2526, 0.6645], ["In", 0.236, 0.8364, 0.6598], ["In", 0.9452, 0.4122, 0.7404], ["O", 0.9089, 0.2088, 0.6451], ["N", 0.0072, 0.6828, 0.7349], ["O", 0.7173, 0.2388, 0.5882], ["In", 0.1778, 0.5712, 0.7059], ["O", 0.0511, 0.8585, 0.6702], ["O", 0.368, 0.4024, 0.9665], ["N", 0.7005, 0.5272, 0.9518], ["N", 0.4768, 0.7075, 0.5245], ["O", 0.7377, 0.8034, 0.7852], ["O", 0.9618, 0.3776, 0.9007], ["O", 0.9621, 0.447, 0.4585], ["In", 0.3185, 0.8795, 0.7569], ["O", 0.2345, 0.516, 0.7589], ["O", 0.6024, 0.3735, 0.6508], ["N", 0.3851, 0.2031, 0.7072], ["O", 0.0642, 0.9333, 0.9073], ["O", 0.7415, 0.7244, 0.5398], ["N", 0.5091, 0.6869, 0.641], ["O", 0.3491, 0.854, 0.4388], ["N", 0.0053, 0.8038, 0.8298], ["In", 0.062, 0.398, 0.5094], ["In", 0.4833, 0.0609, 0.6835], ["O", 0.7629, 0.8743, 0.8917], ["In", 0.8225, 0.1574, 0.8412], ["N", 0.7801, 0.3064, 0.7231], ["O", 0.3605, 0.9008, 0.9707], ["O", 0.7939, 0.7222, 0.6765], ["In", 0.1013, 0.2629, 0.8015], ["Y", 0.9816, 0.6738, 0.6596], ["O", 0.773, 0.1097, 0.8998], ["Y", 0.3155, 0.0434, 0.589], ["Y", 0.3718, 0.2493, 0.9233], ["Y", 0.5884, 0.3811, 0.5736], ["N", 0.2402, 0.3931, 0.5154], ["O", 0.4829, 0.2511, 0.532], ["N", 0.3983, 0.4178, 0.6036], ["In", 0.6027, 0.5763, 0.8623], ["O", 0.334, 0.4559, 0.6869], ["O", 0.8894, 0.9961, 0.7009], ["O", 0.2553, 0.7594, 0.8935], ["Y", 0.389, 0.8233, 0.847], ["O", 0.1685, 0.5419, 0.9542], ["O", 0.1357, 0.1478, 0.4377], ["O", 0.4446, 0.2161, 0.8637], ["O", 0.9496, 0.7105, 0.5946], ["N", 0.0453, 0.235, 0.7408], ["Y", 0.6152, 0.9766, 0.9189], ["In", 0.9937, 0.5019, 0.946], ["O", 0.4536, 0.9595, 0.8885], ["O", 0.5137, 0.6937, 0.8264], ["N", 0.8417, 0.8863, 0.973], ["In", 0.0622, 0.3105, 0.662], ["In", 0.8201, 0.7895, 0.8395], ["Y", 0.3951, 0.8878, 0.5057], ["In", 0.0225, 0.8682, 0.7334], ["Y", 0.7566, 0.715, 0.9335], ["In", 0.4932, 0.7746, 0.6944], ["O", 0.6474, 0.0745, 0.9773], ["O", 0.6333, 0.6362, 0.436], ["O", 0.0703, 0.5814, 0.8681], ["O", 0.2208, 0.5916, 0.5644], ["In", 0.0799, 0.9757, 0.8253], ["N", 0.1179, 0.6701, 0.4445], ["Y", 0.7987, 0.6738, 0.7445], ["In", 0.3805, 0.0975, 0.8245], ["Y", 0.7258, 0.0081, 0.4735], ["O", 0.8142, 0.507, 0.7786]]}, "structure_after_r2scan": {"lattice_angstrom": [[11.336, 0.0, 0.0], [0.0, 11.336, 0.0], [0.0, 0.0, 34.343]], "sites_fractional": [["Ga", 0.0229, 0.0357, 0.4112], ["Ga", 0.2495, 0.2252, 0.4135], ["Ga", 0.0322, 0.5341, 0.4206], ["Ga", 0.2316, 0.756, 0.4143], ["Ga", 0.4634, 0.9501, 0.4167], ["Ga", 0.7312, 0.237, 0.4073], ["Ga", 0.5038, 0.5456, 0.4153], ["Ga", 0.7377, 0.7354, 0.4129], ["As", 0.1345, 0.381, 0.3777], ["As", 0.3775, 0.108, 0.3725], ["As", 0.1182, 0.8838, 0.3709], ["As", 0.3651, 0.6357, 0.3715], ["As", 0.6125, 0.3845, 0.3742], ["As", 0.8745, 0.1295, 0.3699], ["As", 0.621, 0.8713, 0.3729], ["As", 0.8797, 0.6202, 0.3746], ["Ga", 0.0073, 0.2609, 0.3317], ["Ga", 0.2498, 0.9987, 0.3291], ["Ga", 0.9957, 0.7492, 0.3312], ["Ga", 0.2506, 0.4978, 0.3312], ["Ga", 0.4966, 0.2465, 0.3316], ["Ga", 0.7466, 0.9966, 0.3303], ["Ga", 0.4987, 0.7504, 0.3298], ["Ga", 0.7512, 0.4999, 0.3316], ["As", 0.125, 0.125, 0.2888], ["As", 0.375, 0.375, 0.2888], ["As", 0.125, 0.625, 0.2888], ["As", 0.375, 0.875, 0.2888], ["As", 0.625, 0.125, 0.2888], ["As", 0.875, 0.375, 0.2888], ["As", 0.625, 0.625, 0.2888], ["As", 0.875, 0.875, 0.2888], ["Ga", 0.0, 0.0, 0.2476], ["Ga", 0.25, 0.25, 0.2476], ["Ga", 0.0, 0.5, 0.2476], ["Ga", 0.25, 0.75, 0.2476], ["Ga", 0.5, 0.0, 0.2476], ["Ga", 0.75, 0.25, 0.2476], ["Ga", 0.5, 0.5, 0.2476], ["Ga", 0.75, 0.75, 0.2476], ["As", 0.125, 0.375, 0.2063], ["As", 0.375, 0.125, 0.2063], ["As", 0.125, 0.875, 0.2063], ["As", 0.375, 0.625, 0.2063], ["As", 0.625, 0.375, 0.2063], ["As", 0.875, 0.125, 0.2063], ["As", 0.625, 0.875, 0.2063], ["As", 0.875, 0.625, 0.2063], ["Ga", 0.0, 0.25, 0.165], ["Ga", 0.25, 0.0, 0.165], ["Ga", 0.0, 0.75, 0.165], ["Ga", 0.25, 0.5, 0.165], ["Ga", 0.5, 0.25, 0.165], ["Ga", 0.75, 0.0, 0.165], ["Ga", 0.5, 0.75, 0.165], ["Ga", 0.75, 0.5, 0.165], ["As", 0.125, 0.125, 0.1238], ["As", 0.375, 0.375, 0.1238], ["As", 0.125, 0.625, 0.1238], ["As", 0.375, 0.875, 0.1238], ["As", 0.625, 0.125, 0.1238], ["As", 0.875, 0.375, 0.1238], ["As", 0.625, 0.625, 0.1238], ["As", 0.875, 0.875, 0.1238], ["Ga", 0.006, 0.9954, 0.0815], ["Ga", 0.2552, 0.2491, 0.0814], ["Ga", 0.0043, 0.4979, 0.0805], ["Ga", 0.248, 0.7529, 0.0777], ["Ga", 0.4977, 0.0014, 0.0832], ["Ga", 0.7515, 0.2489, 0.0848], ["Ga", 0.4961, 0.5034, 0.0796], ["Ga", 0.7499, 0.7459, 0.0833], ["As", 0.1263, 0.3622, 0.0385], ["As", 0.39, 0.1327, 0.0384], ["As", 0.1246, 0.8844, 0.033], ["As", 0.3779, 0.6325, 0.0331], ["As", 0.6299, 0.3677, 0.0423], ["As", 0.8713, 0.12, 0.0449], ["As", 0.611, 0.8635, 0.0453], ["As", 0.877, 0.6301, 0.0405], ["Ga", 0.9688, 0.2529, 0.0003], ["Ga", 0.2636, 0.0231, 0.994], ["Ga", 0.9613, 0.7814, 0.9949], ["Ga", 0.2575, 0.4847, 0.998], ["Ga", 0.5654, 0.2049, 0.9985], ["Ga", 0.7494, 0.9789, 0.0097], ["Ga", 0.4778, 0.8012, 0.9909], ["Ga", 0.7665, 0.4816, 0.0026], ["O", 0.1381, 0.1461, 0.6665], ["O", 0.72, 0.9958, 0.5355], ["In", 0.3081, 0.2261, 0.5095], ["O", 0.2909, 0.5246, 0.8343], ["In", 0.6617, 0.4082, 0.7609], ["O", 0.3948, 0.7087, 0.7398], ["Y", 0.896, 0.4675, 0.8501], ["In", 0.2296, 0.4122, 0.5778], ["O", 0.2896, 0.2449, 0.8008], ["N", 0.7801, 0.053, 0.7961], ["N", 0.7777, 0.6218, 0.8709], ["In", 0.2657, 0.9431, 0.9152], ["N", 0.4953, 0.4288, 0.7873], ["O", 0.0951, 0.3054, 0.6007], ["N", 0.0225, 0.144, 0.8501], ["O", 0.6765, 0.545, 0.597], ["O", 0.9712, 0.216, 0.5145], ["In", 0.4047, 0.6035, 0.7886], ["Y", 0.1254, 0.7606, 0.5654], ["O", 0.6522, 0.0792, 0.6608], ["In", 0.0932, 0.2124, 0.9071], ["O", 0.7712, 0.3225, 0.8612], ["Y", 0.3026, 0.602, 0.5045], ["O", 0.2311, 0.3348, 0.894], ["O", 0.9641, 0.1686, 0.9511], ["In", 0.0633, 0.7518, 0.8925], ["N", 0.3545, 0.9151, 0.6943], ["O", 0.8039, 0.8157, 0.4541], ["O", 0.6539, 0.5555, 0.7228], ["In", 0.1956, 0.1257, 0.7248], ["Y", 0.7857, 0.2938, 0.9264], ["O", 0.2676, 0.75, 0.8033], ["In", 0.8317, 0.5791, 0.5649], ["N", 0.2462, 0.0587, 0.5251], ["Y", 0.5657, 0.7515, 0.5805], ["O", 0.0319, 0.4294, 0.8035], ["N", 0.9062, 0.4224, 0.5482], ["N", 0.7057, 0.2071, 0.4586], ["O", 0.972, 0.979, 0.4602], ["N", 0.4543, 0.9537, 0.7958], ["O", 0.9595, 0.6864, 0.9456], ["In", 0.7369, 0.9047, 0.6733], ["Y", 0.531, 0.32, 0.4741], ["Y", 0.3497, 0.3593, 0.7483], ["In", 0.9875, 0.7891, 0.4673], ["O", 0.6952, 0.8868, 0.6125], ["O", 0.4425, 0.5013, 0.4625], ["In", 0.8686, 0.1318, 0.749], ["In", 0.6335, 0.9452, 0.7795], ["O", 0.6052, 0.9043, 0.7162], ["In", 0.351, 0.5682, 0.6395], ["O", 0.5827, 0.7983, 0.9494], ["O", 0.569, 0.2704, 0.9481], ["Y", 0.9091, 0.2324, 0.579], ["In", 0.4074, 0.3745, 0.8414], ["O", 0.1933, 0.905, 0.6048], ["N", 0.6531, 0.437, 0.5113], ["O", 0.3611, 0.2473, 0.4514], ["In", 0.4104, 0.3026, 0.6552], ["In", 0.0825, 0.0769, 0.4971], ["N", 0.8849, 0.3829, 0.9811], ["Y", 0.8164, 0.3505, 0.4912], ["Y", 0.9936, 0.0354, 0.6494], ["O", 0.4638, 0.9368, 0.5683], ["Y", 0.6167, 0.0617, 0.5895], ["O", 0.4429, 0.1308, 0.6239], ["O", 0.9862, 0.8251, 0.5258], ["N", 0.1503, 0.9742, 0.7611], ["In", 0.5327, 0.4632, 0.9493], ["Y", 0.1261, 0.6151, 0.8071], ["N", 0.4653, 0.4834, 0.8917], ["O", 0.235, 0.7811, 0.5139], ["N", 0.0095, 0.4711, 0.6893], ["O", 0.9314, 0.0335, 0.591], ["O", 0.2487, 0.9816, 0.8515], ["In", 0.9078, 0.9944, 0.9314], ["N", 0.2401, 0.108, 0.945], ["Y", 0.8431, 0.874, 0.5649], ["Y", 0.2573, 0.5346, 0.8979], ["O", 0.5352, 0.9727, 0.4647], ["N", 0.1908, 0.6547, 0.6539], ["Y", 0.6509, 0.5577, 0.6599], ["In", 0.606, 0.6118, 0.4986], ["In", 0.7298, 0.2472, 0.6711], ["In", 0.2282, 0.8346, 0.6596], ["In", 0.9453, 0.3988, 0.7445], ["O", 0.8984, 0.2195, 0.6468], ["N", 0.0079, 0.6782, 0.7376], ["O", 0.7109, 0.2329, 0.5845], ["In", 0.1688, 0.5681, 0.7094], ["O", 0.045, 0.8586, 0.6719], ["O", 0.3678, 0.4026, 0.9683], ["N", 0.7001, 0.5265, 0.9538], ["N", 0.4677, 0.7035, 0.5247], ["O", 0.7383, 0.7935, 0.7862], ["O", 0.964, 0.3714, 0.9036], ["O", 0.9577, 0.4479, 0.4599], ["In", 0.3186, 0.8763, 0.759], ["O", 0.2353, 0.5136, 0.7612], ["O", 0.5973, 0.3644, 0.6544], ["N", 0.377, 0.1988, 0.709], ["O", 0.0676, 0.9228, 0.9146], ["O", 0.7298, 0.7188, 0.5425], ["N", 0.5035, 0.6802, 0.6427], ["O", 0.3463, 0.8514, 0.4385], ["N", 0.0065, 0.7991, 0.8334], ["In", 0.0547, 0.4027, 0.5121], ["In", 0.4739, 0.0568, 0.6846], ["O", 0.7609, 0.8714, 0.8927], ["In", 0.8252, 0.15, 0.8455], ["N", 0.778, 0.2918, 0.7296], ["O", 0.3589, 0.9001, 0.9727], ["O", 0.7902, 0.7183, 0.6792], ["In", 0.1035, 0.2587, 0.8079], ["Y", 0.9776, 0.6717, 0.6605], ["O", 0.7756, 0.1054, 0.9039], ["Y", 0.3111, 0.04, 0.5871], ["Y", 0.3736, 0.2469, 0.9262], ["Y", 0.585, 0.3768, 0.5731], ["N", 0.2338, 0.3943, 0.5156], ["O", 0.4805, 0.2532, 0.5317], ["N", 0.3937, 0.415, 0.6054], ["In", 0.6049, 0.5699, 0.864], ["O", 0.3269, 0.4482, 0.6891], ["O", 0.8792, 0.9914, 0.7046], ["O", 0.2575, 0.7542, 0.8961], ["Y", 0.3877, 0.8173, 0.8495], ["O", 0.1675, 0.5393, 0.9566], ["O", 0.1284, 0.1368, 0.4366], ["O", 0.4484, 0.2135, 0.8671], ["O", 0.9423, 0.7057, 0.5978], ["N", 0.0407, 0.2255, 0.7489], ["Y", 0.616, 0.9742, 0.9205], ["In", 0.9933, 0.4986, 0.9479], ["O", 0.453, 0.96, 0.8895], ["O", 0.5155, 0.6901, 0.8294], ["N", 0.8396, 0.8824, 0.9755], ["In", 0.0573, 0.3169, 0.6601], ["In", 0.8203, 0.7849, 0.8411], ["Y", 0.3922, 0.8851, 0.5049], ["In", 0.0227, 0.8617, 0.7353], ["Y", 0.756, 0.7129, 0.9351], ["In", 0.4859, 0.7736, 0.6944], ["O", 0.6446, 0.0712, 0.9792], ["O", 0.6288, 0.6346, 0.4362], ["O", 0.0716, 0.5765, 0.8718], ["O", 0.2073, 0.591, 0.5627], ["In", 0.0813, 0.9698, 0.8261], ["N", 0.1175, 0.6644, 0.4448], ["Y", 0.7996, 0.6623, 0.7463], ["In", 0.3846, 0.091, 0.8296], ["Y", 0.7221, 0.001, 0.4743], ["O", 0.8176, 0.4978, 0.7822]]}, "definitions": "The barrier for holes is the channel's valence edge less the insulator's, and that for electrons is the insulator's conduction edge less the channel's. By our own rule, the glass's valence edge passes over one filled level for every 20 anions, which in oxides usually puts it 0.2 to 0.7 eV under the highest, and with nitrogen can put it further. Its conduction edge passes over up to as many empty levels that are spread over fewer than ten atoms.", "run_times": ["r²SCAN and HSE06 on the channel's crystal in our DFT code (8 atoms): 46 s on 16 vCPUs (Intel Xeon).", "melt, quench and vibrations of the glass with PET-MAD, 6 runs (115 atoms): 1,806 to 2,741 s each on 4 vCPUs (AMD EPYC).", "r²SCAN relaxation of the glass in our DFT code, 6 runs (115 atoms): 207 to 934 s each on 16 vCPUs (AMD EPYC, Intel Xeon).", "levels of the glass in our DFT code, once with HSE06 and twice with dielectric-dependent PBE0, 6 runs (115 atoms): 429 to 728 s each on 16 vCPUs (AMD EPYC, Intel Xeon).", "melt and quench of the insulator on the channel with PET-MAD, 10 runs (241 atoms): 912 to 1,546 s each on 16 vCPUs (AMD EPYC).", "r²SCAN relaxation of the stack in our DFT code, 10 runs (241 atoms): 264 to 825 s each on 16 vCPUs (AMD EPYC, Intel Xeon)."]}